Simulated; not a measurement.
{"title": "On fluorinated monoclinic ZrO₂(-111), with 18.0 F per nm², one Zr atom takes 4 OH in exchange for the surface's halide", "sort": "ligand exchange", "process": "A model of a step in thermal atomic layer etching. Materials and reagents are varied systematically, so this pair needn't be a known or workable etch.", "surface": "fluorinated monoclinic ZrO₂(-111), with 18.0 F per nm². The reacting atom is one of the top Zr atoms, chosen for its bonds to F. As prepared it has 5 F and 3 O as neighbours, of which 1 F is terminal. But the starting surface here is a rebuilt form that a search found, 0.85 eV below the prepared one in r²SCAN+rVV10, in which the Zr atom has already come out onto the surface, 6.4 Å from its site, and has 6 F as neighbours. An O and an F have also traded sites 8 Å from that atom, which gives 0.2 eV of that gain.", "notation": "Each energy is that of its equation's right side less the left, so it's negative where energy is released. What isn't in square brackets is a gas.", "series": [{"series": "On fluorides and fluorinated surfaces, a metal atom takes 4 OH in exchange for the surface's halide", "what_changes": "the surface", "here": "fluorinated monoclinic ZrO₂(-111), with 18.0 F per nm²"}, {"series": "On fluorinated monoclinic ZrO₂(-111), with 18.0 F per nm², one Zr atom takes 4 of an anionic ligand in exchange for the surface's halide", "what_changes": "the ligand", "here": "OH"}, {"series": "On fluorinated monoclinic ZrO₂(-111), with 18.0 F per nm², one Zr atom takes one OH after another", "what_changes": "their number", "here": 4}, {"series": "On fluorides and fluorinated surfaces, a metal atom takes as many OH as its valence", "what_changes": "the surface", "here": "fluorinated monoclinic ZrO₂(-111), with 18.0 F per nm²"}], "method": {"slab": "The slab was cut from the bulk crystal, with 3 trilayers, of which the lowest is held. Some of the top layer's O were each exchanged for two F, at places that were sought with the learned potential PET-MAD and ranked in r²SCAN+rVV10. That layer is an oxyfluoride, with about a quarter of the F below the surface. Its back has the same ending, which is held too. For this record DFT relaxed all but the 48 held atoms of the slab's 132 (Zr₃₆O₄₈F₄₈), in a periodic cell of 11.97 by 12.18 Å at 114° (1.33 nm²) that is 30 Å high.", "dft": "Plane-wave PAW DFT in our DFT code, with a cutoff of 570 eV (around which the plane waves fade out), the Γ point alone, Gaussian smearing of 0.02 eV and a dipole correction. Each gas is one molecule in a box, at the same cutoff. Structures were converged on r²SCAN+rVV10's own forces, to 0.03 eV/Å unless a doubt says otherwise, by our optimiser, in which a learned potential only chooses the next point. Each energy is then a single point with a search for lower electronic states, magnetic ones included. The values in HSE06-D3(BJ), rev-vdW-DF2, RPBE and ωB97M-V are such single points on r²SCAN+rVV10's structures, and not those methods' own minima or saddles. RPBE has no dispersion term, so can put a state that dispersion binds, as it does a large adsorbed molecule, far too high.", "search": "Each changed surface was searched with the potential PET-MAD-S 1.6, learned from r²SCAN without spin, with D3(BJ) added, in 432 to 768 relaxations from random starts, short hot dynamics, ligands placed anew and hops of anions. Only forms in which every ligand is whole and bonded to the reacting atom, and no other metal atom has moved by over 1.6 Å, were counted. Those counts include a deeper search, from new starts and with more moves of anions, for the starting surface, the surface with 3 OH on its Zr atom and 3 F fewer, the surface with 4 OH on its Zr atom and 4 F fewer and the surface without its Zr atom and 4 F. The prepared surface stays the start unless DFT puts another form over 0.1 eV lower. A further search began from a form of the state before that DFT had relaxed. The vacancy was also searched without the limit on moves, which found nothing over 0.1 eV below the given form. More starts were then made from these states' forms and their relatives' (with other ligands, or more or fewer, on this slab or a like one), and most were first relaxed and ranked with a second learned potential. Such a start led DFT to the given form of [the starting surface], [the surface with 3 OH on its Zr atom and 3 F fewer], [the surface with 4 OH on its Zr atom and 4 F fewer] and [the surface without its Zr atom and 4 F]. This record's counts and times leave out that ranking, and the starts that weren't kept. Molecules' shapes and spins were searched with the learned potential OrbMol-v2. DFT relaxed the lowest one or few of each, and its own lowest is given. A lower form may exist."}, "known_errors": ["This sort missed our check against the temperatures at which chlorosilanes and TiCl₄ begin to etch fluoride powders, which tests only an order. Over 17 cases, the energy of an atom's whole removal from one flat face in r²SCAN+rVV10 put 28 of 38 like pairs (74%) in the measured order, where the mark was 75% and chance gives 50%. Those cases rest on seven slabs, and no other ligand or sort of surface was tested.", "A search with twice the effort and another seed led DFT to a form of one of the changed surfaces over 0.1 eV lower in 11 of 46 repeated cases (by up to 1.33 eV). Those repeats were made without any deeper search. On halides, slabs with 1.5 to 2.1 times the atoms changed 12 cases' energies by 0.076 eV on average (2.1% of their mean size), and by at most 0.22. VASP, on the same structures and where it found the same total moments, changed 26 cases' energies by 0.035 eV on average (1.3% of their mean size), and by at most 0.18. A finer k-mesh changed 24 cases' energies by 0.007 eV on average (0.2% of their mean size), and by at most 0.08.", "With two or more ligands on the atom, one search alone can miss a far lower form. ", "Molecules and crystals passed our check of the changes between like cases, against measured or tabulated enthalpies, which include the vibrations that these energies lack. r²SCAN+rVV10's mean errors, with their shares of the enthalpies' mean size, were 0.17 eV (5%) for 19 sublimations of halides, 0.10 eV (9%) for 13 gaseous dimers and adducts, 0.31 eV (33%) for 9 gas reactions that each exchange two to four F for Cl (half of it from InF₃ alone) and 0.33 eV (35%) for 4 reactions that form gaseous acetylacetonates. In the first two groups its values mostly lie above the enthalpies. On r²SCAN+rVV10's structures the four shares were 4, 8, 50 and 52% in HSE06-D3(BJ); 11, 10, 39 and 46% in rev-vdW-DF2; 43, 42, 41 and 53% in RPBE; 4, 5, 35 and 24% in ωB97M-V.", "Energies are electronic ones, extrapolated to no smearing, with no zero-point, thermal or entropy terms and no spin–orbit coupling. They hold for this slab and coverage, and the slab's size wasn't varied for this case.", "These are differences between minima. No barrier was calculated, nor any decomposition of the ligands, and each gas is the one written molecule, though some would condense or form larger ones."], "doubts": ["Some of these results are doubtful; see the notes after them."], "values": [{"quantity": "energy to take up the last ligand from its acid", "definition": "[the surface with 3 OH on its Zr atom and 3 F fewer] + H₂O → [the surface with 4 OH on its Zr atom and 4 F fewer] + HF", "eV": {"r²SCAN+rVV10": 0.66, "HSE06-D3(BJ)": 0.27, "rev-vdW-DF2": 0.29, "ωB97M-V": 0.58}}, {"quantity": "energy for the atom to leave with its ligands", "definition": "[the surface with 4 OH on its Zr atom and 4 F fewer] → [the surface without its Zr atom and 4 F] + Zr(OH)₄", "eV": {"r²SCAN+rVV10": 4.01, "HSE06-D3(BJ)": 4.01, "rev-vdW-DF2": 3.29, "RPBE": 0.8, "ωB97M-V": 4.1}, "agreement": "The 4 methods with dispersion agree on the sign, and span 0.81 eV, or 20% of r²SCAN+rVV10's value. RPBE, without dispersion, has the same sign as r²SCAN+rVV10."}, {"quantity": "energy for the atom to leave as its plain halide", "definition": "[the starting surface] → [the surface without its Zr atom and 4 F] + ZrF₄", "eV": {"r²SCAN+rVV10": 2.66, "HSE06-D3(BJ)": 2.46, "rev-vdW-DF2": 2.09, "RPBE": 0.89, "ωB97M-V": 2.71}, "agreement": "The 4 methods with dispersion agree on the sign, and span 0.62 eV, or 23% of r²SCAN+rVV10's value. RPBE, without dispersion, has the same sign as r²SCAN+rVV10."}, {"quantity": "energy of the whole removal from this site", "definition": "[the starting surface] + 4 H₂O → [the surface without its Zr atom and 4 F] + Zr(OH)₄ + 4 HF", "eV": {"r²SCAN+rVV10": 5.04, "HSE06-D3(BJ)": 4.69, "rev-vdW-DF2": 4.4, "RPBE": 3.39, "ωB97M-V": 4.94}, "agreement": "The 4 methods with dispersion agree on the sign, and span 0.64 eV, or 13% of r²SCAN+rVV10's value. RPBE, without dispersion, has the same sign as r²SCAN+rVV10."}], "notes": ["With 3 OH, 1 of the surface's own O has changed site. That state's energy includes this, on which the methods can differ much.", "With 3 OH, the Zr atom has sunk back towards the slab, which undoes part of the rebuilding.", "In the search for the surface with 4 OH on its Zr atom and 4 F fewer, DFT met a form 0.24 eV lower in which a ligand broke up or bonded to another atom than a metal's. That form was passed over, so the state may be metastable.", "With 4 OH, 1 OH lies under the surface, and no way there was calculated. So that state's energy isn't that of binding on top.", "With 4 OH, 1 of the surface's own O has changed site. That state's energy includes this, on which the methods can differ much.", "With 4 OH, the Zr atom has sunk back towards the slab, which undoes part of the rebuilding."], "states": {"about": "All of these are r²SCAN+rVV10's, unless a key names another method. An atom's number is its place in the cell, and a bonded neighbour is any atom within about 1.3 times the sum of the covalent radii. A slab's gap and edges are those of the whole thin slab at its k-points, surface states and underside included, so they aren't the material's own. Where a molecule has no bound empty level, its LUMO is a state of its box. The dipole is the whole cell's, and is positive where its positive end is on top. Numbers differ from state to state. Positions are those of the reacting atom, its ligands and their bonded neighbours, or of the atoms around a vacancy, with the vacuum along +z.", "each": [{"state": "the starting surface", "formula": "Zr₃₆O₄₈F₄₈", "other_starts_relaxed_by_dft_lie_higher_by_eV": [0.19, 0.33, 0.33, 0.37, 0.37, 0.43, 0.43, 0.85], "bonded_neighbours_Å": {"Zr112": "F128 1.89, F131 1.89, F95 1.90, F124 2.22, F130 2.22, F127 2.24"}, "bonds_that_tie_it_to_the_surface_Å": {"Zr112": [2.22, 2.22, 2.24]}, "bader_charges_e": {"Zr112": 2.82}, "gap_eV": {"r²SCAN+rVV10": 4.6, "HSE06-D3(BJ)": 5.74}, "band_edges_from_the_vacuum_eV": {"r²SCAN+rVV10": {"highest_filled": -9.79, "lowest_empty": -5.18}, "HSE06-D3(BJ)": {"highest_filled": -10.65, "lowest_empty": -4.91}}, "dipole_e_Å": -0.2, "positions_Å": "F95 0.27 -3.77 18.82; Zr112 -0.48 -2.16 18.16; F124 -1.20 -0.70 16.65; F127 0.88 -2.41 16.40; F128 -1.99 -1.82 19.26; F130 -1.85 -3.40 16.92; F131 0.73 -0.84 18.77"}, {"state": "the surface with 3 OH on its Zr atom and 3 F fewer", "formula": "Zr₃₆H₃O₅₁F₄₅", "other_starts_relaxed_by_dft_lie_higher_by_eV": [0.41, 0.41, 0.41, 0.41, 0.43, 0.77, 0.77, 1.07, 1.07], "bonded_neighbours_Å": {"Zr111": "F128 1.92, F101 2.20, F116 2.41, O108 2.03, O130 2.17, O88 2.21, O134 2.26, O132 2.33"}, "bonds_that_tie_it_to_the_surface_Å": {"Zr111": [2.03, 2.2, 2.21, 2.41]}, "ligands'_bonds_to_metal_atoms_Å": ["OH: O130–Zr98 2.09, O130–Zr111 2.17", "OH: O132–Zr97 2.29, O132–Zr104 2.10, O132–Zr111 2.33", "OH: O134–Zr97 2.56, O134–Zr106 2.16, O134–Zr111 2.26"], "rise_from_its_starting_place_Å": -2.83, "bader_charges_e": {"Zr111": 2.77, "O130": -1.27, "O132": -1.3, "O134": -1.27, "sum over the ligands": -1.93}, "gap_eV": {"r²SCAN+rVV10": 4.52, "HSE06-D3(BJ)": 5.67}, "dipole_e_Å": 0.24}, {"state": "the surface with 4 OH on its Zr atom and 4 F fewer", "formula": "Zr₃₆H₄O₅₂F₄₄", "other_starts_relaxed_by_dft_lie_higher_by_eV": [0.13, 0.22, 0.23, 0.24, 0.27, 0.58, 0.59, 0.74], "bonded_neighbours_Å": {"Zr110": "F125 1.89, F127 1.91, O133 2.15, O135 2.17, O129 2.21, O131 2.26"}, "bonds_that_tie_it_to_the_surface_Å": {"Zr110": "none"}, "ligands'_bonds_to_metal_atoms_Å": ["OH: O129–Zr97 2.14, O129–Zr110 2.21", "OH: O131–Zr103 2.30, O131–Zr106 2.25, O131–Zr110 2.26", "OH: O133–Zr106 2.11, O133–Zr110 2.15", "OH: O135–Zr103 2.18, O135–Zr110 2.17"], "rise_from_its_starting_place_Å": -1.23, "bader_charges_e": {"Zr110": 2.78, "O129": -1.28, "O131": -1.33, "O133": -1.28, "O135": -1.29, "sum over the ligands": -2.65}, "gap_eV": {"r²SCAN+rVV10": 4.56, "HSE06-D3(BJ)": 5.7}, "band_edges_from_the_vacuum_eV": {"r²SCAN+rVV10": {"highest_filled": -9.15, "lowest_empty": -4.59}, "HSE06-D3(BJ)": {"highest_filled": -10.03, "lowest_empty": -4.33}}, "dipole_e_Å": 0.25, "positions_Å": "Zr97 1.50 1.69 14.33; Zr103 -1.31 7.01 14.72; Zr106 2.10 5.79 14.57; Zr110 -0.14 4.41 16.93; F125 0.34 4.55 18.75; F127 -1.83 3.53 17.07; O129 0.52 2.49 16.06; H130 0.06 1.76 16.51; O131 -0.03 5.10 14.78; H132 -0.28 4.37 14.17; O133 1.90 4.88 16.47; H134 2.57 5.03 17.15; O135 -0.55 6.52 16.70; H136 -0.55 7.14 17.44"}, {"state": "H₂O", "formula": "H₂O", "bonded_neighbours_Å": {"H1": "O2 0.96"}, "bader_charges_e": {"H1": 0.57, "O2": -1.14}}, {"state": "HF", "formula": "HF", "bonded_neighbours_Å": {"H1": "F2 0.92"}, "bader_charges_e": {"H1": 0.72, "F2": -0.72}}, {"state": "the surface without its Zr atom and 4 F", "formula": "Zr₃₅O₄₈F₄₄", "other_starts_relaxed_by_dft_lie_higher_by_eV": [0.06, 0.09, 0.1, 0.12, 0.15, 1.17, 1.21, 1.3, 1.33, 1.37], "bonded_neighbours_Å": {"F123": "Zr105 1.89", "F126": "Zr111 1.89", "F121": "Zr102 1.89", "Zr105": "F123 1.89, F99 2.23, O92 2.12, O109 2.15, O89 2.19, O86 2.23, O79 2.25", "F124": "Zr106 1.90", "Zr112": "F127 1.88, F117 2.12, F100 2.24, F114 2.41, O85 2.06, O109 2.15, O89 2.16", "Zr106": "F124 1.90, F119 2.19, O88 2.11, O108 2.13, O85 2.16, O91 2.25, O80 2.30"}, "gap_eV": {"r²SCAN+rVV10": 4.55, "HSE06-D3(BJ)": 5.69}, "dipole_e_Å": 0.01, "positions_Å": "Zr105 8.45 9.46 14.56; Zr106 14.61 13.20 14.60; Zr112 11.37 10.92 15.24; F121 5.50 10.90 16.69; F123 8.24 9.57 16.44; F124 14.81 12.93 16.47; F126 4.81 7.33 17.01"}, {"state": "Zr(OH)₄", "formula": "ZrH₄O₄", "bonded_neighbours_Å": {"Zr1": "O2 1.94, O4 1.94, O6 1.94, O8 1.94"}, "bader_charges_e": {"Zr1": 2.67, "O2": -1.27, "O4": -1.27, "O6": -1.27, "O8": -1.27}, "homo_lumo_gap_eV": {"r²SCAN+rVV10": 6.84, "HSE06-D3(BJ)": 7.51}, "positions_Å": "Zr1 8.18 8.21 8.42; O2 6.84 6.81 8.40; H3 6.18 6.27 8.83; O4 9.94 7.40 8.26; H5 10.74 7.24 7.77; O6 7.88 9.42 6.93; H7 7.35 9.73 6.20; O8 8.07 9.20 10.09; H9 8.52 9.55 10.85"}, {"state": "ZrF₄", "formula": "ZrF₄", "bonded_neighbours_Å": {"Zr1": "F5 1.90, F3 1.90, F2 1.90, F4 1.90"}, "bader_charges_e": {"Zr1": 2.75, "F5": -0.69}}]}, "notes_on_the_results": {"doubts": ["In the surface with 3 OH on its Zr atom and 3 F fewer, 3 atoms that lay over 6 Å from the site have moved by over 0.9 Å, so its energy includes a wider rearrangement, and may depend on the cell.", "In the surface with 4 OH on its Zr atom and 4 F fewer no anion ties that atom to the surface, and ZrH₄O₄F₂ is held as an anion, with a Bader charge of -1.2. So that state is an ion pair, and not an adsorbed neutral molecule.", "In the surface with 4 OH on its Zr atom and 4 F fewer, 5 atoms that lay over 6 Å from the site have moved by over 0.9 Å, so its energy includes a wider rearrangement, and may depend on the cell."]}, "run_times": ["r²SCAN+rVV10 relaxation in our DFT code, with the learned potential PET-MAD choosing the steps, 68 runs (127 to 136 atoms): 41 to 286 s each on 16 vCPUs (AMD EPYC, AMD EPYC 9755, Intel Xeon, Intel Xeon 6975P-C).", "r²SCAN+rVV10 single point in our DFT code, with a search for lower electronic states, 68 runs (127 to 136 atoms): 79 to 359 s each on 16 vCPUs (AMD EPYC, AMD EPYC 9755, Intel Xeon, Intel Xeon 6975P-C).", "search for low forms with the learned potential PET-MAD and D3(BJ), 18 runs (127 to 136 atoms): 769 to 5,855 s each on 16 vCPUs (AMD EPYC, Intel Xeon).", "search for low forms with the learned potential PET-MAD and D3(BJ), 2 runs (132 atoms): 2,909 to 4,368 s each on 32 vCPUs (AMD EPYC, Intel Xeon).", "rev-vdW-DF2 single point in our DFT code, with a search for lower electronic states, 5 runs (127 to 136 atoms): 92 to 159 s each on 16 vCPUs (AMD EPYC 9755).", "RPBE single point in our DFT code, with a search for lower electronic states, 5 runs (127 to 136 atoms): 79 to 101 s each on 16 vCPUs (AMD EPYC 9755).", "HSE06-D3(BJ) single point in our DFT code, with a search for lower electronic states, 5 runs (127 to 136 atoms): 18 to 27 s each on one H100.", "ωB97M-V single point in our DFT code, with a search for lower electronic states, 5 runs (127 to 136 atoms): 46 to 69 s each on one H100.", "search for a molecule's low forms with the learned potential OrbMol-v2, 4 runs (2 to 9 atoms): 8 to 26 s each on 8 vCPUs (AMD EPYC, Intel Xeon).", "r²SCAN+rVV10 relaxation of a molecule in our DFT code, with the learned potential OrbMol-v2 choosing the steps, 4 runs (2 to 9 atoms): 12 to 177 s each on 16 vCPUs (AMD EPYC, Intel Xeon).", "r²SCAN+rVV10 single point of a molecule in our DFT code, with a search for lower electronic states, 4 runs (2 to 9 atoms): 32 to 137 s each on 8 vCPUs (AMD EPYC, Intel Xeon).", "rev-vdW-DF2 single point of a molecule in our DFT code, with a search for lower electronic states, 4 runs (2 to 9 atoms): 18 to 36 s each on 8 vCPUs (AMD EPYC).", "RPBE single point of a molecule in our DFT code, with a search for lower electronic states, 4 runs (2 to 9 atoms): 9 to 22 s each on 8 vCPUs (AMD EPYC).", "HSE06-D3(BJ) single point of a molecule in our DFT code, with a search for lower electronic states, 2 runs (2 to 3 atoms): 19 to 20 s each on 8 vCPUs (AMD EPYC).", "ωB97M-V single point of a molecule in our DFT code, with a search for lower electronic states, 2 runs (2 to 3 atoms): 66 s each on 8 vCPUs (AMD EPYC).", "HSE06-D3(BJ) single point of a molecule in our DFT code, with a search for lower electronic states (9 atoms): 9 s on one H100.", "ωB97M-V single point of a molecule in our DFT code, with a search for lower electronic states (9 atoms): 16 s on one H100.", "HSE06-D3(BJ) single point of a molecule in our DFT code, with a search for lower electronic states (5 atoms): 12 s on one H200.", "ωB97M-V single point of a molecule in our DFT code, with a search for lower electronic states (5 atoms): 14 s on one H200."]}